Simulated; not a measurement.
{"formula": "TbNi4P2", "space_group": "P4_2/mnm", "property": "relaxed structure and formation energy", "method": {"name": "r²SCAN", "program": "our DFT code", "known_error": "On compounds of trivalent lanthanides with 4f in the core in our tests, it missed measured volumes by 1.5% and five formation enthalpies by 0.1 eV per atom on average. Its competing phases and elements may have used one too. Put on one zero, their energies agreed within 0.13 meV per atom in nine of ten, but about one magnetic run in fifty ended in another state."}, "notes": ["A learned potential took the relaxation's first steps, and DFT finished it. No distortion of lower symmetry was looked for, except any that an order of spins or orbitals brings, so the crystal may be unstable against one.", "The hull is built from a list of measured and predicted phases of these elements, in the same method. Most of those were relaxed by a learned potential and then loosely by DFT, which in a few left the potential's cell as it was.", "The states at the Fermi level are averaged over about 0.1 eV.", "Our list of phases has no other structure of this formula, so none was compared.", "Tb is calculated as trivalent, with its 4f electrons held in the core, so their moment and levels are left out. Its PAW file is pslibrary's, regenerated with an added f projector that was set by agreement with VASP.", "Holding 4f in the core leaves false steps in formation energy from one lanthanide to the next. The energy above the hull mostly cancels these steps. A frozen 4f shell overstates the lanthanides' contraction. In our r²SCAN tests against measured cells, insulators' volumes were typically 2% too large with Pr or Nd and 1 to 2% too small with Dy to Tm, against 0.5% too large with Y, La or Lu."], "structure": {"cell": {"a": 7.072, "c": 3.571}, "sites": [["Tb", "2a", 0, 0, 0], ["Ni", "8i", 0.163, 0.5843, 0], ["P", "4f", 0.2792, 0.2792, 0]], "relaxed_in": "r²SCAN", "before_relaxation": {"source": "a calculated one from the Materials Project", "space_group": "P4_2/mnm", "cell": {"a": 7.083, "c": 3.559}, "sites": [["Tb", "2a", 0, 0, 0], ["Ni", "8i", 0.1628, 0.5842, 0], ["P", "4f", 0.2793, 0.2793, 0]]}}, "values": {"formation_energy_eV_per_atom": -0.866, "energy_above_hull_meV_per_atom": 12, "band_gap_eV": 0.0, "states_at_fermi_level_per_eV_per_atom": 0.73, "unenhanced_sommerfeld_coefficient_mJ_per_K2_per_mol_of_atoms": 1.71, "density_g_per_cm3": 8.47, "volume_Å3_per_atom": 12.76, "magnetic_order_without_4f_moments": "none", "dimensions_of_bonding": 3, "is_polar": false, "nearest_neighbours_Å": {"Ni–P": 2.29, "Tb–P": 2.79}, "neighbours": {"Tb": "6 P (2 at 2.79 and 4 at 2.84 Å), 12 Ni (8 at 3.04 and 4 at 3.16 Å) and 2 Tb at 3.57 Å [TbP₆ octahedron, angles 78 to 102°]", "Ni": "3 P (2 at 2.29 and 1 at 2.31 Å), 6 Ni (1 at 2.53, 4 at 2.56 and 1 at 2.60 Å) and 3 Tb (2 at 3.04 and 1 at 3.16 Å)", "P": "6 Ni (4 at 2.29 and 2 at 2.31 Å) and 3 Tb (1 at 2.79 and 2 at 2.84 Å)"}, "lowest_mixture_of_other_formulas": [{"formula": "Tb2Ni7P4", "space_group": "Pmn2_1", "share_of_atoms": 0.929, "formation_energy_eV_per_atom": -0.946, "structure_is_by_analogy": true}, {"formula": "Ni", "share_of_atoms": 0.071}], "energy_above_that_mixture_meV_per_atom": 12}, "notes_on_the_results": {"notes": ["The formation energy is relative to hcp Tb (taken without spin, though weak 5d moments would lower it by about 20 meV per atom), ferromagnetic fcc Ni and black P (measured enthalpies usually start from red P or else from white P, which lies higher).", "The relaxed crystal is itself among the listed phases, one from the Materials Project, and the Materials Project or the COD lists a sample in its space group.", "No lower state came from starting with parallel or opposed spins."]}, "run_times": {"relaxation_and_ground_state": ["The learned potential PET-OMat, first guess at the structure, which DFT may not use (14 atoms): 8 s on 4 vCPUs (AMD EPYC).", "Our DFT code, r²SCAN single point, 12 runs (14 atoms): from 14 s (180 k-points, light settings) to 49 s (180 k-points, spin-polarised, light settings) on 4 vCPUs (AMD EPYC), summing to 5.3 min.", "Our DFT code, r²SCAN single point (28 atoms, 96 k-points, spin-polarised, light settings): 29 s on 16 vCPUs (AMD EPYC).", "Our DFT code, r²SCAN relaxation (14 atoms, 216 k-points, 4 steps): 8 s on 16 vCPUs (AMD EPYC).", "Our DFT code, r²SCAN single point with band energies (14 atoms, 252 k-points, bands at 138 k-points): 12 s on 16 vCPUs (AMD EPYC).", "Together these used 35 vCPU-minutes."]}}